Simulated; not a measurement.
{"formula": "Sc2Pd3Si2", "space_group": "Pbam", "property": "Bader charges", "method": {"name": "r²SCAN, with Bader's analysis of the density", "program": "our DFT code", "known_error": "In our tests on over 100 crystals, our DFT code's and VASP's mean charges of an element differed by 0.01 e in the median, and by about 0.3 e at most, in perchlorates, where our DFT code's match a calculation with all the electrons."}, "notes": ["Sites are numbered by element in the order of the structure's list, and are given only where an element's atoms differ by 0.05 e or more.", "A Bader charge is not an oxidation state: in a salt it's usually smaller, and in an alloy it also counts how the atoms share the space.", "Our own script averages the atoms' charges, and gives any maximum of the density on a bond between two like atoms of a non-metal or metalloid to those atoms.", "Electrons between the atoms, as in an electride, count as an atom's unless the density has a maximum there."], "values": {"mean_charges_e": {"Sc": 1.64, "Pd": -1.07, "Si": -0.02}, "charges_of_unlike_sites_e": {"Pd1": -1.03, "Pd2": -1.1}, "mean_basin_volumes_Å3": {"Sc": 10.9, "Pd": 20.4, "Si": 14.8}}, "structure": {"cell": {"a": 6.406, "b": 8.732, "c": 4.032}, "sites": [["Sc", "4g", 0.1087, 0.3288, 0], ["Pd", "2a", 0, 0, 0], ["Pd", "4h", 0.1917, 0.5848, 0.5], ["Si", "4h", 0.0759, 0.8529, 0.5]], "relaxed_in": "r²SCAN", "starting_structure": "a calculated one, made by putting other elements into a structure from the Materials Project or the Crystallography Open Database and relaxing it with the learned potential PET-OMat"}, "ground_state": {"method": "r²SCAN", "program": "our DFT code", "energy_above_hull_meV_per_atom": 0, "magnetic_order": "none"}, "run_times": {"this_property": ["Our DFT code, r²SCAN single point with Bader charges (14 atoms, 420 k-points): 17 s on 16 vCPUs (AMD EPYC)."]}}